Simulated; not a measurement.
{"fragment": "SiClF", "formula": "SiClF", "face": "CoSi₂(111)", "about": "Part of a network of reactions for the thermal atomic layer deposition of CoSi2 on itself. The slab was cut from the crystal at rev-vdW-DF2's lattice (a = 5.349 Å), and is 10.7 Å thick, with its lowest 50% of atoms held and Si outermost. In rev-vdW-DF2 it had the lowest surface energy of 18 endings of 9 low-index faces that aren't polar, each in its smallest cell, at chemical potentials midway between those of the film's equilibria with its two neighbouring solids. In rev-vdW-DF2's tests of this slab with Cl, CO and an adatom, a finer k-mesh than the energies' moved an energy of adsorption by up to 0.02 eV (1.6%), a wider cell (where the site was the same) by 0.01 eV (1.2%), and more held layers by 0.09 eV (7.5%), where the percentages are of those energies' mean size.", "method": "Plane-wave PAW DFT. rev-vdW-DF2 made the structures and vibrations, from starts that learned potentials proposed, and r²SCAN+rVV10, optB88-vdW and RPBE are single points on those structures. optB88-vdW is close kin to rev-vdW-DF2, so their agreement shows little, and RPBE has no dispersion, so it binds large fragments too weakly. A star marks what is adsorbed. Each fragment is alone in its cell on a clean face, where a film that grows is crowded and rough. Energies are electronic, with no zero-point energy unless they say so. The slab is Co36Si72, with its lowest 54 atoms held, in a cell of 1.12 nm² by 27.5 Å, with a dipole correction. Its k-mesh is 2×2 shifted for structures and 3×3 shifted for energies, which are extrapolated from a Gaussian smearing of 0.2 eV. Each energy had a search for lower electronic states. rev-vdW-DF2's also tested for a magnet, and the other methods have spin only where it found one. Free molecules and solids were relaxed in rev-vdW-DF2 too, in cells and meshes of their own, and each method has one cutoff for them and the slab. Atoms count as bonded within 1.22 times the sum of their covalent radii plus 0.1 Å, and hollows of different stacking aren't told apart. Wavenumbers are with the slab held still, so by the reduced mass the stretch of a bond to one of its atoms is too low, by up to about half where that atom is much the lighter.", "search": "The learned potential PET-MAD relaxed 112 starts, which were made by docking it at random sites. It then tried 64 changes to the lowest. Another learned potential relaxed 144 more starts. DFT relaxed 2 of the proposed structures.", "known_errors": ["Against 9 binding energies of H, O and small molecules on Ru, Rh and Ir, derived from measurements, the mean absolute error was 0.33 eV (29% of the mean size) in rev-vdW-DF2, 0.49 (43%) in r²SCAN+rVV10, 0.33 (29%) in optB88-vdW and 0.29 (25%) in RPBE. In rev-vdW-DF2, all of them were too strong. RPBE's error is mostly that of NH₃ and two alkanes, which it binds too weakly or not at all. In rev-vdW-DF2, 7 differences between them of over 0.2 eV (0.61 on average) were 25% off, and 100% had the right sign. So rev-vdW-DF2 missed our pass mark (0.2 eV and 25%, with differences under 50% off and 85% right in sign). Trends between faces are barely tested. No measured case had a halogen, a precursor or a large ligand, or was on Mo or a compound.", "A random 75 early fragments were searched again, about three times as hard and from another seed. In rev-vdW-DF2 that found a state over 0.1 eV lower (3% of a mean formation energy) in 6 of them, by at most 0.8 eV. The larger ones among them had had about 50 to 65 starts on PET-MAD, where later ones have 112."], "first_starts_that_became_something_else_on_PET-MAD": {"SiF* + Cl*": 8, "SiCl* + F*": 5, "Cl* + F* + Si*": 4}, "formation_energy_eV": {"reaction": "HF(g) + SiH4(g) + HCl(g) → SiClF* + 3 H2(g)", "rev-vdW-DF2": -2.76, "r²SCAN+rVV10": -3.03, "optB88-vdW": -2.78, "RPBE": -2.08, "range": "0.95 eV, 36% of their mean size (0.27 eV without RPBE)", "signs": "agree"}, "in_rev-vdW-DF2": {"bonded": "Si to 1 Co and 1 Si", "bonds_to_the_slab_Å": {"Si2–Co(s)": [2.2], "Si2–Si(s)": [2.38]}, "own_bonds_Å": {"F1–Si2": 1.61, "Si2–Cl3": 2.07}, "bader_charge_e": 0.05, "bader_charges_e": {"F1": -0.86, "Si2": 1.63, "Cl3": -0.73}, "work_function_eV": {"clean": 5.15, "with_it": 5.29}, "d_band_centre_of_the_bonded_atoms_when_clean_eV": -1.26, "largest_move_of_a_slab_atom_Å": 0.19, "wavenumbers_cm-1": "33 61 99 133 193 219 301 537 827", "structure_Å": "F1 0.00 0.00 2.59; Si2 -1.29 0.04 1.63; Cl3 -2.84 -0.04 2.99; Co(s) -1.30 -0.54 -0.49; Si(s) -1.31 1.84 0.07"}, "run_times": ["a search for a fragment's poses with the learned potential PET-MAD (111 atoms): 593 s on 16 vCPUs (AMD EPYC).", "relaxations with a learned potential, and not DFT (111 atoms): 16 s on one shared H100.", "rev-vdW-DF2 relaxation of a slab, 3 runs (108 to 111 atoms): 32 to 158 s each on 16 vCPUs (AMD EPYC, Intel Xeon).", "rev-vdW-DF2 single point on a slab, with a search for lower electronic states, 3 runs (108 to 111 atoms): 19 to 271 s each on 16 vCPUs (AMD EPYC).", "r²SCAN+rVV10 single point on a slab, with a search for lower electronic states, 2 runs (108 to 111 atoms): 115 to 210 s each on 16 vCPUs (AMD EPYC).", "optB88-vdW single point on a slab, with a search for lower electronic states, 2 runs (108 to 111 atoms): 45 to 47 s each on 16 vCPUs (AMD EPYC).", "RPBE single point on a slab, with a search for lower electronic states, 2 runs (108 to 111 atoms): 34 to 64 s each on 16 vCPUs (AMD EPYC, Intel Xeon).", "rev-vdW-DF2 force constants of an adsorbate by finite differences in the DFT code (111 atoms): 260 s on 16 vCPUs (AMD EPYC)."]}